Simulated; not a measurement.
{"formula": "In2Se2S", "space_group": "I4_1md", "property": "point defect", "of": {"defect": "Se vacancy"}, "method": {"name": "DD-RSH-CAM supercell at one k-point, with the atoms held where r²SCAN+rVV10 left them after a search in PBEsol, and corrected for its size", "program": "VASP 6.6.1, with our DFT code for the band gap and the permittivities, and pydefect 0.10.1 for the correction", "known_error": "Seven anion vacancies' levels were 0.2 eV from measured ones on average."}, "notes": ["Charges from +2 to −2 were calculated, in a supercell of 50 atoms whose images lie 12.0 Å apart. There, at one mean-value k-point, away from Γ, VASP relaxed 14 defect structures with PBEsol, and then, with r²SCAN+rVV10, the best at each charge that the defect held. A relaxation stops, often at its first step in the second functional, once it is predicted to gain under 4 meV more in the first or 8 meV in the second, and that gain is counted. One that runs out of steps may have up to 50 meV left. The size correction (after Kumagai and Oba) uses a static permittivity of 7.1 to 8.3 by axis.", "Only the nearest neighbours are listed, so longer bonds may be left out.", "The remaining notes are on the crystal's structure and ground state.", "The gap in r²SCAN+rVV10 is typically 20 to 30% too narrow, by our tests."], "caution": "Some of these results are doubtful; see the notes after them.", "values": {"host_band_gap_eV": 3.09, "stable_charges": [2, 0, -2], "further_charges_may_be_stable": true, "transition_levels": [{"charges": "+2/0", "above_valence_band_eV": 1.31, "below_conduction_band_eV": 1.78}, {"charges": "0/-2", "above_valence_band_eV": 2.67, "below_conduction_band_eV": 0.42}]}, "structure": {"cell": {"a": 7.421, "c": 11.952}, "sites": [["In", "8b", 0, 0.2388, 0], ["Se", "8b", 0, 0.24, 0.2171], ["S", "4a", 0, 0, 0.6297]], "relaxed_in": "r²SCAN+rVV10", "starting_structure": "a calculated one from the Alexandria database"}, "ground_state": {"method": "r²SCAN+rVV10", "program": "our DFT code", "energy_above_hull_meV_per_atom": 86, "magnetic_order": "none"}, "notes_on_the_results": {"notes": ["VASP then ran DD-RSH-CAM on five of the defect's structures and on the perfect cell, with the atoms held. Those are the states that were stable in r²SCAN or might become so, and the hybrid hasn't tested any other charge. The valence-band top is the perfect cell's highest level, moved by r²SCAN's step from its k-point to the true top, and the gap of 3.1 eV is DD-RSH-CAM's by our DFT code. DD-RSH-CAM's share of exact exchange falls from 100% at short range to 20% at long range, which is the inverse of the crystal's electronic permittivity, and is half way between at 0.4 Å.", "As the Fermi level rises through the gap, the defect's charge goes from +2 to 0, then −2. (+2/0) lies 1.31 eV above the valence-band top and 1.78 eV below the conduction-band bottom. It takes more than one electron at once (negative U), and there the charge +1 lies 0.57 eV higher. (0/−2) lies 2.67 eV above the valence-band top and 0.42 eV below the conduction-band bottom. It takes more than one electron at once, but there the charge −1 lies 0.00 eV higher, so near that a negative U isn't shown.", "Counting from the valence-band top, the study from r²SCAN+rVV10's energies, in HSE06's gap of 2.4 eV, has (+2/0) at 0.70 eV; (0/−1) at 1.99 eV; (−1/−2) at 2.08 eV. That puts (+2/0) 1.66 eV, (0/−1) 0.36 eV and (−1/−2) 0.27 eV below HSE06's conduction-band bottom.", "At a charge of +2, one In atom nearby moves 1.5 Å away from the site, and then has 2 S at 2.40 to 2.75 Å and 2 Se at 2.60 Å, while one other In atom moves 1.3 Å away from the site. At a charge of 0, one In atom nearby moves 1.5 Å away from the site, and then has 2 S at 2.41 to 2.83 Å and 2 Se at 2.58 to 2.62 Å. At a charge of −2, its 3 nearest In (at first 2.60 to 2.65 Å away) move by 0.2 to 0.7 Å inwards.", "At a charge of −2 at least one starting structure didn't settle, or rearranged the whole cell, and is left out."]}, "run_times": {"this_property": ["Our DFT code, r²SCAN DFPT permittivity and Born charges with their ground state (10 atoms, 75 k-points, further k-points of its own for the field's response): 24 s on 16 vCPUs (AMD EPYC).", "Our DFT code, RPA@r²SCAN dielectric matrix at one q-point with its ground state (10 atoms, 4 k-points, 1,373 empty bands, 150 eV screening cutoff): 58 s on 16 vCPUs (Intel Xeon).", "Our DFT code, DD-RSH-CAM single point (10 atoms, 3×3×3 k-mesh): 45 s on 16 vCPUs (Intel Xeon).", "Our DFT code, DD-RSH-CAM's screened stand-in single point with band energies (10 atoms, 3×3×3 k-mesh, bands at 2 k-points): 63 s on 16 vCPUs (AMD EPYC).", "Our DFT code, r²SCAN single point, 2 runs (10 atoms): 5 s (3×3×3 k-mesh) and 13 s (5×5×5 k-mesh) on 4 vCPUs (Intel Xeon).", "Our DFT code, r²SCAN single point with band energies, 4 runs (10 atoms): from 9 s (3×3×3 k-mesh, bands at 8 k-points) to 32 s (3×3×3 k-mesh, bands at 42 k-points) on 4 vCPUs (Intel Xeon), summing to 72 s.", "Our DFT code, HSE06 single point with band energies (10 atoms, 3×3×3 k-mesh, bands at 2 k-points): 61 s on 16 vCPUs (AMD EPYC).", "Our DFT code, r²SCAN DFPT Γ-point phonons, permittivity and Born charges with their ground state (10 atoms, 75 k-points, further k-points of its own for the field's response): 85 s on 4 vCPUs (AMD EPYC 9R45).", "pydefect, finite-size charge corrections, 19 runs: 2 to 3 s each on 4 vCPUs, summing to 40 s.", "Its runs, timed or not, include those on the perfect crystal, and the semilocal search for the defect's structures."]}}